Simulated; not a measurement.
{"formula": "CaMnSiO4(OH)", "space_group": "P2_12_12_1", "property": "relaxed structure and formation energy", "method": {"name": "r²SCAN+U (U = 1.7 eV on Mn)", "program": "dft", "known_error": "On oxides and halides with a U in our tests, it missed measured formation enthalpies by 0.03 eV per atom and volumes by 1% on average. Its competing phases and elements may have used one too. Put on one zero, their energies agreed within 0.13 meV per atom in nine of ten, but about one magnetic run in fifty ended in another state."}, "notes": ["The hull is built from a list of measured and predicted phases of these elements, in the same method. Most of those were relaxed by a learned potential and then loosely by DFT, which in a few left the potential's cell as it was.", "The energies of the metals with a U, and of O₂, F₂ and Cl₂, each have a shift that is fitted to measured formation enthalpies.", "A label such as O1 counts that element's sites, in the structure's order.", "Our list of phases has no other structure of this formula, so none was compared.", "In our tests on oxides, the gap in r²SCAN with a U missed measured ones by 0.5 eV on average, and was about as often too wide as too narrow.", "r²SCAN+U can choose the wrong magnetic order, or give one to a crystal that really has none."], "caution": "Some of these results are doubtful; see the notes after them.", "structure": {"cell": {"a": 5.856, "b": 7.237, "c": 8.714}, "sites": [["Ca", "4a", 0.0203, 0.1224, 0.3222], ["Mn", "4a", 0.2468, 0.2567, 0.9966], ["H", "4a", 0.0259, 0.9277, 0.9757], ["Si", "4a", 0.0114, 0.6315, 0.8185], ["O", "4a", 0.0024, 0.1071, 0.0591], ["O", "4a", 0.0096, 0.9566, 0.5643], ["O", "4a", 0.0793, 0.7992, 0.9408], ["O", "4a", 0.2271, 0.1599, 0.7751], ["O", "4a", 0.2382, 0.6236, 0.7092]], "relaxed_in": "r²SCAN+U (U = 1.7 eV on Mn)", "before_relaxation": {"source": "a measured one from the Crystallography Open Database", "space_group": "P2_12_12_1", "cell": {"a": 5.842, "b": 7.228, "c": 8.704}, "sites": [["Ca", "4a", 0.0219, 0.1254, 0.3258], ["Mn", "4a", 0.2473, 0.2574, 0.9966], ["H", "4a", 0.03, 0.917, 0.958], ["Si", "4a", 0.0102, 0.6301, 0.8166], ["O", "4a", 0.0028, 0.1056, 0.0609], ["O", "4a", 0.0102, 0.9535, 0.5668], ["O", "4a", 0.0716, 0.798, 0.9376], ["O", "4a", 0.2286, 0.1573, 0.7778], ["O", "4a", 0.2373, 0.6223, 0.7068]]}}, "values": {"formation_energy_eV_per_atom": -2.627, "energy_above_hull_meV_per_atom": 0, "band_gap_eV": 1.41, "gap_is_direct": false, "least_direct_gap_eV": 1.62, "density_g_per_cm3": 3.67, "volume_Å3_per_atom": 10.26, "magnetic_order": "ferromagnetic", "kind_of_order_is_decided_in_this_method": true, "net_moment_μB_per_formula_unit": 4.0, "dimensions_of_bonding": 3, "is_polar": false, "nearest_neighbours_Å": {"H–O": 1.03, "Si–O": 1.63, "Mn–O": 1.86, "Ca–O": 2.3}, "neighbours": {"Ca": "8 O at 2.30 to 2.62 Å", "Mn": "6 O at 1.86 to 2.18 Å [MnO₆ octahedron, uneven bonds, angles 85 to 98°]", "H": "1 O at 1.03 Å, facing 1 O at 1.49 Å (O–H···O 163°)", "Si": "4 O (2 at 1.63, 1 at 1.64 and 1 at 1.66 Å) [SiO₄ tetrahedron, angles 101 to 116°]", "O1": "1 H at 1.49 Å (bonded to another atom), 2 Mn at 1.86 and 1.88 Å (Mn–O–Mn 103°) and 1 Ca at 2.30 Å", "O2": "1 Si at 1.63 Å, 2 Mn at 2.15 and 2.18 Å and 1 Ca at 2.43 Å", "O3": "1 H at 1.03 Å, 1 Si at 1.66 Å and 2 Ca at 2.50 and 2.62 Å", "O4 and O5": "1 Si at 1.63 to 1.64 Å, 1 Mn at 2.05 to 2.06 Å (Si–O–Mn 123 to 124°) and 2 Ca at 2.44 to 2.56 Å"}, "shortest_distances_of_other_pairs_Å": {"Mn–Mn": 2.93, "Ca–Si": 3.14, "Mn–Si": 3.24, "Ca–Mn": 3.28, "Si–Si": 3.81, "Ca–Ca": 3.84}, "lowest_mixture_of_other_formulas": [{"formula": "CaMn6SiO12", "space_group": "I4_1/acd", "share_of_atoms": 0.37, "formation_energy_eV_per_atom": -2.376, "structure_is_from": "the Materials Project"}, {"formula": "Ca3Si3O8(OH)2", "space_group": "P-1", "share_of_atoms": 0.333, "formation_energy_eV_per_atom": -2.988, "structure_is_from": "the Materials Project"}, {"formula": "Ca2Si2O5(OH)2·H2O", "space_group": "Fdd2", "share_of_atoms": 0.296, "formation_energy_eV_per_atom": -2.516, "structure_is_from": "the Materials Project"}], "energy_above_that_mixture_meV_per_atom": -6}, "measured": ["Measured at 300 K: a = 5.842 Å, b = 7.228 Å and c = 8.704 Å (Nyfeler et al., American Mineralogist 82, 841, 1997; COD 9001876). The relaxed volume is 0.5% larger. In the measured cell, the relaxed fractional coordinates put every atom but H within 0.06 Å of its measured place, and every H within 0.18 Å. A measured place of H is often rough, above all where it was found with X-rays, which hardly see H and put it too near the atom that it is bonded to.", "Measured: density 3.64 g/cm³ (mozartite).", "Measured: volume 10.16 Å³/atom (100 K, diffraction).", "Measured: volume 10.21 Å³/atom (300 K, diffraction)."], "notes_on_the_results": {"notes": ["DFT reaches this structure both by itself and after a learned potential has taken the relaxation's first steps. No distortion of lower symmetry was looked for, except any that an order of spins or orbitals brings, so the crystal may be unstable against one.", "Through its 8 O, Ca shares edges with 2 Ca, 4 Mn and 2 Si, and corners with 2 Ca and 3 Si. Through its 6 O, Mn shares edges with 4 Ca and 2 Mn, and corners with 4 Si. Through its 4 O, Si shares edges with 2 Ca, and corners with 3 Ca and 4 Mn.", "The formation energy is relative to fcc Ca, Mn's fitted energy, H₂ molecules, diamond Si and O₂'s fitted energy.", "The relaxed crystal is itself among the listed phases, one from the Materials Project, and the Materials Project or the COD lists a sample in its space group.", "The gap depends on the magnetic order: on the k-points of the final runs in r²SCAN+U, an order with opposed spins at +1.3 meV per Mn has a gap about 0.3 eV wider than the given order's.", "Occupations of the d shells' natural orbitals, out of 1 for each spin, with U = 1.7 eV on Mn: Mn, majority 1.00 × 2, 0.99 × 2, 0.46 and minority 0.25, 0.14, 0.09, 0.07, 0.05.", "The electrons with a U may settle in several states, and this is the lowest that a search found in this cell.", "The band gap is indirect, from Γ to the zone-boundary point k = (0.5, 0, 0.5). Both edges of the gap belong to the majority spin. The least direct gap within one spin lies at the zone-boundary point k = (0.5, 0, 0.5). Here k is in the reciprocal axes of the conventional cell."]}, "run_times": {"relaxation_and_ground_state": ["The learned potential PET-OMat, first guess at the structure, which DFT may not use (36 atoms): 13 s on 4 vCPUs (AMD EPYC).", "r²SCAN+U single point, 7 runs (36 atoms, spin-polarised): from 25 s (16 k-points, light settings) to 50 s (24 k-points) on 4 vCPUs (AMD EPYC), summing to 4.5 min.", "r²SCAN+U single point, 22 runs (spin-polarised): from 12 s (36 atoms, 24 k-points, light settings) to 1.7 min (72 atoms, 64 k-points) on 16 vCPUs (AMD EPYC), summing to 12 min.", "r²SCAN+U search for the lowest filling of the orbitals, 3 runs (36 atoms, 8 k-points, spin-polarised, light settings): 23 to 30 s each on 4 vCPUs (AMD EPYC), summing to 77 s.", "r²SCAN+U relaxation, 2 runs (36 atoms, 24 k-points, spin-polarised): 31 s (6 steps) and 39 s (7 steps) on 16 vCPUs (AMD EPYC).", "r²SCAN+U single point with band energies, 2 runs (36 atoms, 128 k-points, spin-polarised): 51 s (bands at 8 k-points) and 77 s (bands at 52 k-points) on 16 vCPUs (AMD EPYC).", "Together these used 4.6 vCPU-hours."]}}